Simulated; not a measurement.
{"formula": "CsH2AsO4", "space_group": "Fdd2", "property": "orbital make-up of the electronic states", "method": {"name": "r²SCAN, with Löwdin's projections of the states", "program": "our DFT code", "known_error": "In our tests on 61 crystals, our DFT code and VASP agreed within 0.05 eV on a centre and 1 point on a share nine times in ten, but another choice of orbitals often changes a share by 10 to 60% of itself, and typically moves a centre by 0.1 eV, or by 0.3 for an early metal's d and 0.7 for a metal's p."}, "notes": ["Our DFT code projects the states on free atoms' orbitals, made orthogonal by Löwdin's method, and our own script averages over energy, so counts and shares are approximate.", "A shell's centre is the mean energy of the middle 80% of its filled states, over all its element's atoms, and its marks are the means around their 10% and 90% points. Its count includes its share of the bonds, so a formally empty shell has one too.", "What a shell has below the lowest energy that is counted, as in the 2s bands of N, O and F, is left out, so its count can be short.", "Energies are from the valence-band top, and states are counted down to −12 eV, or −17 for Cs 5p and As 4s. A shell may have gaps between its marks, so its centre is a mean and needn't be a level. Weight in a distant band can pull a mark far out, and the centre too.", "The shares of the highest filled and the lowest empty state are means over any states that are degenerate with them. Those within 0.3 eV can differ, since a flatter band nearby can outweigh that state.", "The empty d shell of Cs isn't projected on, so the other atoms' shares take in part of that weight.", "These states are calculated without spin–orbit coupling, which would split Cs 5p.", "The remaining notes are on the crystal's structure and ground state.", "The gap in r²SCAN is typically 20 to 30% too narrow, by our tests."], "caution": "Some of these results are doubtful; see the notes after them.", "values": {"filled_shells": {"Cs 5p": {"electrons_per_atom": 6.0, "centre_eV": -5.53, "lower_mark_eV": -5.8, "upper_mark_eV": -4.6}, "H 1s": {"electrons_per_atom": 0.4, "centre_eV": -6.33, "lower_mark_eV": -8.8, "upper_mark_eV": -3.3}, "As 4s": {"electrons_per_atom": 0.6, "centre_eV": -8.29, "lower_mark_eV": -9.0, "upper_mark_eV": -5.0}, "As 4p": {"electrons_per_atom": 1.2, "centre_eV": -4.23, "lower_mark_eV": -6.6, "upper_mark_eV": -2.0}, "O 2p": {"electrons_per_atom": 5.0, "centre_eV": -2.05, "lower_mark_eV": -6.3, "upper_mark_eV": -0.2}}, "shares_within_0.3_eV_of_the_valence_band_top_percent": {"O 2p": 97, "As 4p": 1, "the rest": 2}, "shares_within_0.3_eV_of_the_conduction_band_bottom_percent": {"O 2p": 16, "As 4s": 13, "H 1s": 4, "the rest": 67}, "shares_of_the_highest_filled_state_percent": {"O 2p": 98, "the rest": 2}, "shares_of_the_lowest_empty_state_percent": {"O 2p": 14, "As 4s": 11, "H 1s": 4, "the rest": 71}}, "structure": {"cell": {"a": 11.192, "b": 11.605, "c": 7.887}, "sites": [["Cs", "8a", 0, 0, 0], ["H", "16b", 0.0716, 0.2091, 0.634], ["As", "8a", 0, 0, 0.5195], ["O", "16b", 0.0269, 0.3812, 0.1305], ["O", "16b", 0.1191, 0.0266, 0.3842]], "relaxed_in": "r²SCAN", "starting_structure": "a measured one, of the deuterated compound, from the Crystallography Open Database"}, "ground_state": {"method": "r²SCAN", "program": "our DFT code", "energy_above_hull_meV_per_atom": 0, "magnetic_order": "none"}, "notes_on_the_results": {"notes": ["The highest energy at which Cs 5p holds most of the states is −5.19 eV, with no empty range between that and the next filled states.", "The rest of the states lies in shells that aren't named, such as most elements' outer s, or in no orbital, as between the atoms. At the conduction-band bottom it is so large that the named shells are a poor description. Most metals' empty p shells aren't projected on, so their neighbours' counts and shares take in part of that weight."]}, "run_times": {"this_property": ["Our DFT code, r²SCAN single point with density of states (16 atoms, 5×5×5 k-mesh, 10×10×10 k-mesh for the density of states): 31 s on 16 vCPUs (AMD EPYC)."]}}